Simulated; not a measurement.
{"formula": "Er3Pt", "space_group": "Pnma", "property": "Bader charges", "method": {"name": "r²SCAN, with Bader's analysis of the density", "program": "our DFT code", "known_error": "In our tests on ten compounds of lanthanides with 4f in the core, our DFT code's charge on the lanthanide was 0.03 to 0.08 e higher than VASP's, and no other element's differed by more."}, "notes": ["A Bader charge is not an oxidation state: in a salt it's usually smaller, and in an alloy it also counts how the atoms share the space.", "Our own script averages the atoms' charges, and gives any maximum of the density on a bond between two like atoms of a non-metal or metalloid to those atoms.", "Electrons between the atoms, as in an electride, count as an atom's unless the density has a maximum there.", "The values leave out spin–orbit coupling.", "The remaining notes are on the crystal's structure and ground state.", "Er is calculated as trivalent, with its 4f electrons held in the core, so their moment and levels are left out. Its PAW file is pslibrary's, regenerated with an added f projector that was set by agreement with VASP.", "The ground state's values with spin–orbit coupling are our DFT code's without it, plus the changes that VASP finds in r²SCAN, since our DFT code can't add it with our PAW files that hold 4f electrons in the core."], "caution": "The crystal's structure or ground state is in some doubt; see the notes after the results.", "structure": {"cell": {"a": 6.964, "b": 9.492, "c": 6.385}, "sites": [["Er", "4c", 0.0266, 0.25, 0.1316], ["Er", "8d", 0.176, 0.0618, 0.6808], ["Pt", "4c", 0.3856, 0.25, 0.95]], "relaxed_in": "r²SCAN", "starting_structure": "a calculated one from the Materials Project"}, "values": {"mean_charges_e": {"Er": 0.93, "Pt": -2.8}, "mean_basin_volumes_Å3": {"Er": 23.1, "Pt": 36.1}}, "ground_state": {"method": "r²SCAN", "program": "our DFT code", "energy_above_hull_meV_per_atom": 6, "magnetic_order_without_4f_moments": "ferromagnetic", "kind_of_order_is_decided_in_this_method": false}, "notes_on_the_results": {"notes": ["The remaining notes are on the crystal's structure and ground state.", "The magnetic order is undecided, since the lowest states are too close to rank with confidence. DFT often gives a metal weak moments, outside its 4f shells, that the real one lacks, so this one's may not be real.", "Its lanthanide's own metal may have a lower magnetic order or stacking than we have counted, which could raise the energy above the hull slightly."]}, "run_times": {"this_property": ["Our DFT code, r²SCAN single point with Bader charges (16 atoms, 240 k-points, spin-polarised): 2.0 min on 16 vCPUs (AMD EPYC)."]}}